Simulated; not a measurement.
{"material": "amorphous SiO₂/largely crystalline HfO₂ with an oxide layer of 75% Be and 25% Mg", "family": "dipole layers between amorphous silica and largely crystalline hafnia", "design": {"dopant": "Be", "codopant": "Mg", "share": 25}, "added_cations_1e14_per_cm2": {"Be": 5.44, "Mg": 1.81}, "method": "Learned potentials made this structure. NEP89 quenched the two films, and PET-MAD relaxed them, and then, with every mass set to 25 u, melted the middle of the stack at 5000 K, held it at 3200 K for 4.5 ps, cooled it to 1400 K in 9 ps and then to 100 K, and relaxed it. r²SCAN at 500 eV (PAW, Γ point, dipole correction) then relaxed it for up to 12 steps, towards 0.12 eV/Å. Atoms tagged 0 stayed where the potentials put them, and those tagged 2 moved as one body. The undoped stacks' and crystalline oxides' values were calculated beforehand in the DFT code, with the same PAW files. A threshold shift is the vacuum step of a blank, which is the same stack with a layer of HfO₂, less this stack's.", "check_against_measurements": "This method missed its check: for six elements, differences between mean shifts were 0.32 V off, where 0.25 was allowed and predicting no change gives 0.44. That supports a large change's direction, and not its size. The other quantities are unchecked. No measured shift was compared for Be.", "limits": "There is no silicon channel, gate metal or fixed charge, and the layer was put at the interface by hand. The potentials have no explicit long-range electrostatics. PET-MAD's energies favour large dipoles more than r²SCAN's do, so it probably exaggerates differences between layers. The slab's free faces can set its gap. The melt's height is fixed by an assumed volume for each oxide, which the added thickness mostly repeats.", "note": "This is one small glass. Its step scatters from glass to glass by 0.6 to 1.2 V, depending on the layer, so only the mean of many is a prediction. A state's shares are as the DFT code divides it among the atoms, and another division would give other shares.", "zero_of_the_shifts": "The blank only adds HfO₂ to HfO₂, which should shift nothing, yet its vacuum step lies 0.26 ± 0.05 V from that of the stack with no layer, for an unknown cause. So the zero of these shifts is unsure by about that much, and those from the blank were mostly more negative than the measured ones.", "threshold_shift_of_all_cells_V": {"mean": 0.016, "standard_error": 0.08, "cells": 127, "mean_from_the_stack_with_no_layer": 0.277}, "r2SCAN": {"vacuum_step_hafnia_less_silica_eV": -0.463, "slab_gap_eV": 4.366, "highest_filled_state_shares": {"O": 0.94, "Si": 0.01, "Hf": 0.03, "Be": 0.02, "Mg": 0.0}, "lowest_empty_state_shares": {"O": 0.45, "Si": 0.02, "Hf": 0.52, "Be": 0.01, "Mg": 0.01}, "threshold_shift_V": -0.553, "largest_force_left_eV_per_angstrom": 1.307, "dopants": {"Be": {"effective_coordination_number": 3.17, "oxygen_bond_angstrom": 1.575, "share_of_its_oxygens_on_Si": 0.69, "share_of_its_oxygens_on_Hf": 0.38}, "Mg": {"effective_coordination_number": 4.66, "oxygen_bond_angstrom": 2.047, "share_of_its_oxygens_on_Si": 0.9, "share_of_its_oxygens_on_Hf": 0.1}}, "Si_O_Si_bridges": 40, "oxygens_on_one_Si": 16, "O_O_bonds": 0}, "structure_from_the_learned_potentials": {"cell_angstrom": [10.5, 10.5, 28.0], "elements": "O Si O O O Si Si Si Si O O Si O O O O Si O O O O O O Si O Si O O O O O Si O O O O Si O O Si O O Si O Si Si O O O Si Si Si Si O Si Si O Si O O O Si Si O O O O O O O O O O Hf O O O Hf Hf Hf O O O Hf O O O O Hf Hf Hf Hf O Hf Hf O O O O O Hf Hf O O O Hf Hf Hf O O O O O O O Hf O O O O O O O Hf O O Hf Hf Hf O O Hf O O O O Hf O O O O O O Hf O O O Be O O Be O Mg O Be O Be Be Be Mg", "tags": "1001110111111100000110001101011101111010101110000101000111010000011100012222111221212111111121221122212122212222111211122112121221112211221122121111111111111111", "positions_angstrom": [[5.54, 1.708, 11.013], [4.524, 10.298, 5.976], [1.972, 4.996, 6.522], [3.331, 10.31, 10.149], [2.206, 5.811, 10.788], [5.779, 5.888, 11.498], [3.104, 3.962, 7.093], [9.703, 7.678, 12.232], [5.879, 8.887, 11.015], [1.131, 8.786, 10.078], [8.427, 7.26, 13.141], [1.929, 9.842, 11.0], [1.233, 0.807, 11.108], [7.644, 3.144, 10.658], [4.598, 0.019, 7.614], [3.506, 0.895, 5.313], [0.924, 6.164, 6.988], [7.426, 4.479, 6.37], [9.435, 8.549, 8.686], [1.094, 2.658, 13.001], [7.445, 8.967, 11.233], [1.912, 10.171, 6.918], [0.801, 6.593, 8.557], [9.848, 1.529, 6.321], [0.65, 7.178, 12.803], [7.033, 6.993, 13.97], [3.828, 8.836, 5.752], [7.916, 0.946, 12.187], [4.62, 3.964, 6.425], [5.241, 7.423, 11.39], [4.576, 4.784, 11.132], [0.06, 7.699, 9.489], [3.237, 8.404, 8.271], [6.414, 2.966, 13.039], [7.513, 6.733, 15.496], [3.557, 4.404, 13.955], [1.995, 2.058, 11.826], [7.57, 10.186, 7.57], [6.271, 5.803, 13.055], [2.565, 8.672, 6.796], [9.714, 9.333, 12.146], [9.697, 3.078, 6.727], [6.92, 2.146, 11.708], [5.103, 9.868, 12.026], [4.208, 4.424, 15.477], [2.15, 1.126, 6.196], [9.974, 0.565, 7.634], [9.91, 5.659, 6.604], [6.497, 2.114, 6.957], [3.09, 4.63, 10.199], [7.138, 0.727, 6.386], [8.53, 10.174, 11.41], [8.919, 4.444, 7.075], [8.658, 4.427, 8.694], [4.135, 9.626, 8.899], [7.347, 4.333, 9.61], [5.544, 9.12, 9.474], [0.846, 1.975, 14.508], [6.092, 4.233, 8.572], [2.378, 9.187, 12.398], [2.488, 2.455, 7.092], [8.942, 10.105, 8.452], [6.124, 3.7, 7.028], [1.508, 7.546, 6.314], [8.492, 1.073, 5.541], [7.002, 5.662, 10.49], [8.846, 0.236, 9.933], [9.734, 7.044, 10.731], [3.309, 4.565, 8.558], [6.03, 0.002, 5.44], [0.724, 1.404, 5.464], [2.498, 3.211, 10.75], [3.608, 2.664, 20.869], [5.358, 3.781, 21.15], [0.111, 5.191, 20.668], [5.351, 5.152, 22.619], [1.807, 6.412, 18.541], [7.211, 10.163, 18.602], [7.097, 4.927, 18.506], [7.111, 1.198, 22.26], [7.109, 10.441, 20.678], [8.923, 9.21, 19.12], [1.857, 10.401, 22.632], [5.507, 1.321, 16.438], [7.106, 7.915, 20.861], [4.88, 9.926, 16.432], [3.653, 7.619, 17.348], [0.102, 6.408, 16.699], [1.619, 7.864, 17.071], [3.439, 10.274, 18.349], [0.072, 5.152, 18.476], [2.081, 2.732, 17.511], [3.596, 5.192, 20.668], [8.839, 2.575, 16.659], [8.862, 3.779, 21.153], [8.855, 5.154, 22.62], [9.149, 0.962, 17.825], [3.408, 4.418, 16.887], [8.864, 10.402, 22.63], [5.359, 10.402, 22.633], [5.356, 9.032, 21.16], [3.751, 5.649, 18.566], [3.605, 10.44, 20.676], [6.616, 1.426, 17.98], [0.111, 2.664, 20.871], [3.602, 6.443, 22.254], [1.859, 3.782, 21.157], [0.139, 10.327, 18.51], [0.11, 10.442, 20.672], [0.104, 7.916, 20.864], [5.362, 2.344, 22.68], [1.851, 7.595, 22.683], [0.146, 3.524, 17.278], [8.688, 6.37, 18.455], [7.553, 4.088, 16.774], [3.61, 1.195, 22.26], [1.633, 1.191, 18.701], [8.859, 3.924, 19.084], [5.846, 8.112, 14.24], [1.861, 2.344, 22.687], [5.356, 7.592, 22.682], [2.003, 2.505, 15.523], [1.881, 8.381, 15.005], [7.103, 6.445, 22.249], [7.234, 1.731, 15.381], [7.101, 5.19, 20.664], [5.474, 7.848, 16.447], [8.856, 9.032, 21.156], [0.11, 1.193, 22.26], [1.83, 9.05, 19.02], [5.728, 6.414, 17.924], [8.869, 7.509, 16.908], [7.112, 2.665, 20.866], [8.852, 7.594, 22.681], [5.311, 9.452, 19.018], [1.975, 4.053, 19.042], [1.854, 9.032, 21.157], [3.604, 7.915, 20.87], [5.261, 4.177, 19.048], [4.644, 6.02, 15.311], [1.855, 5.152, 22.63], [8.86, 2.345, 22.687], [2.1, 10.008, 16.812], [0.104, 6.446, 22.254], [10.303, 8.929, 17.003], [3.435, 1.537, 12.409], [3.047, 6.922, 13.144], [1.666, 9.909, 15.325], [5.25, 3.186, 15.394], [7.218, 8.792, 17.078], [6.601, 2.829, 14.557], [1.018, 0.383, 14.406], [4.193, 8.56, 13.131], [9.865, 2.411, 14.982], [3.774, 5.941, 13.986], [3.892, 1.651, 17.626], [1.94, 6.468, 12.103], [4.482, 0.729, 11.537], [1.777, 8.081, 13.514], [4.464, 3.235, 12.599]]}, "structure_after_r2SCAN": {"cell_angstrom": [10.5, 10.5, 28.0], "elements": "O Si O O O Si Si Si Si O O Si O O O O Si O O O O O O Si O Si O O O O O Si O O O O Si O O Si O O Si O Si Si O O O Si Si Si Si O Si Si O Si O O O Si Si O O O O O O O O O O Hf O O O Hf Hf Hf O O O Hf O O O O Hf Hf Hf Hf O Hf Hf O O O O O Hf Hf O O O Hf Hf Hf O O O O O O O Hf O O O O O O O Hf O O Hf Hf Hf O O Hf O O O O Hf O O O O O O Hf O O O Be O O Be O Mg O Be O Be Be Be Mg", "tags": "1001110111111100000110001101011101111010101110000101000111010000011100012222111221212111111121221122212122212222111211122112121221112211221122121111111111111111", "positions_angstrom": [[5.513, 1.773, 11.291], [4.524, 10.298, 5.976], [1.972, 4.996, 6.522], [3.335, 10.291, 10.146], [2.127, 5.678, 10.746], [5.753, 5.821, 11.468], [3.104, 3.962, 7.093], [9.647, 7.596, 12.201], [5.861, 8.834, 11.015], [1.127, 8.74, 10.056], [8.379, 7.166, 13.113], [1.928, 9.783, 10.98], [1.213, 0.728, 11.07], [7.62, 3.09, 10.641], [4.598, 0.019, 7.614], [3.506, 0.895, 5.313], [0.924, 6.164, 6.988], [7.426, 4.479, 6.37], [9.435, 8.549, 8.686], [0.939, 2.525, 12.925], [7.423, 8.947, 11.22], [1.912, 10.171, 6.918], [0.801, 6.593, 8.557], [9.848, 1.529, 6.321], [0.604, 7.074, 12.725], [7.006, 6.818, 13.963], [3.828, 8.836, 5.752], [7.96, 0.907, 12.206], [4.62, 3.964, 6.425], [5.231, 7.361, 11.349], [4.563, 4.718, 11.095], [0.039, 7.677, 9.488], [3.237, 8.404, 8.271], [6.592, 3.026, 13.174], [7.447, 6.49, 15.475], [3.465, 4.214, 13.79], [1.954, 1.983, 11.815], [7.57, 10.186, 7.57], [6.225, 5.685, 13.01], [2.565, 8.672, 6.796], [9.691, 9.249, 12.118], [9.697, 3.078, 6.727], [6.992, 2.174, 11.848], [5.072, 9.789, 12.042], [4.055, 4.213, 15.332], [2.15, 1.126, 6.196], [9.974, 0.565, 7.634], [9.91, 5.659, 6.604], [6.497, 2.114, 6.957], [3.079, 4.537, 10.203], [7.138, 0.727, 6.386], [8.526, 10.133, 11.409], [8.919, 4.444, 7.075], [8.658, 4.427, 8.694], [4.135, 9.626, 8.899], [7.349, 4.3, 9.618], [5.539, 9.119, 9.476], [0.684, 1.722, 14.379], [6.092, 4.233, 8.572], [2.386, 9.076, 12.343], [2.488, 2.455, 7.092], [8.942, 10.105, 8.452], [6.124, 3.7, 7.028], [1.508, 7.546, 6.314], [8.492, 1.073, 5.541], [7.005, 5.626, 10.484], [8.828, 0.22, 9.933], [9.678, 6.994, 10.683], [3.309, 4.565, 8.558], [6.03, 0.002, 5.44], [0.724, 1.404, 5.464], [2.504, 3.094, 10.71], [3.428, 2.197, 20.589], [5.179, 3.314, 20.87], [-0.068, 4.724, 20.388], [5.172, 4.684, 22.339], [1.666, 6.041, 18.278], [7.107, 9.921, 18.359], [6.894, 4.534, 18.206], [6.931, 0.731, 21.98], [6.929, 9.974, 20.398], [8.758, 8.675, 18.77], [1.678, 9.934, 22.352], [5.308, 1.04, 16.192], [6.926, 7.448, 20.581], [4.607, 9.648, 16.173], [3.48, 7.501, 17.269], [-0.125, 6.164, 16.583], [1.438, 7.554, 16.854], [3.324, 9.851, 18.109], [-0.067, 4.821, 18.22], [1.964, 2.364, 17.343], [3.417, 4.724, 20.389], [8.671, 2.281, 16.626], [8.682, 3.312, 20.873], [8.675, 4.687, 22.34], [8.893, 0.557, 17.696], [3.209, 4.142, 16.702], [8.684, 9.935, 22.35], [5.179, 9.935, 22.353], [5.176, 8.565, 20.88], [3.599, 5.326, 18.386], [3.426, 9.973, 20.396], [6.369, 1.135, 17.78], [-0.069, 2.197, 20.591], [3.422, 5.976, 21.974], [1.679, 3.315, 20.877], [0.039, 10.011, 18.248], [-0.07, 9.975, 20.392], [-0.075, 7.449, 20.584], [5.182, 1.877, 22.4], [1.671, 7.128, 22.404], [0.014, 3.212, 17.077], [8.514, 5.89, 18.313], [7.236, 3.701, 16.383], [3.43, 0.728, 21.98], [1.425, 0.902, 18.578], [8.581, 3.366, 18.688], [5.806, 7.925, 14.195], [1.682, 1.877, 22.407], [5.177, 7.125, 22.402], [1.887, 2.202, 15.359], [1.828, 8.19, 14.881], [6.924, 5.978, 21.969], [7.067, 1.347, 15.244], [6.922, 4.723, 20.384], [5.286, 7.617, 16.359], [8.677, 8.565, 20.876], [-0.069, 0.726, 21.98], [1.616, 8.66, 18.769], [5.546, 6.117, 17.788], [8.675, 7.353, 16.991], [6.933, 2.198, 20.586], [8.672, 7.127, 22.401], [5.184, 9.06, 18.723], [1.811, 3.698, 18.822], [1.675, 8.565, 20.877], [3.424, 7.448, 20.59], [5.08, 3.788, 18.766], [4.472, 5.827, 15.224], [1.676, 4.685, 22.351], [8.68, 1.878, 22.407], [1.8, 9.827, 16.683], [-0.075, 5.979, 21.974], [10.171, 8.671, 16.685], [3.358, 1.436, 12.451], [3.008, 6.782, 13.041], [1.463, 9.693, 15.186], [5.102, 2.974, 15.278], [7.023, 8.612, 16.829], [6.729, 2.89, 14.783], [0.871, 0.135, 14.196], [4.174, 8.428, 13.117], [9.707, 2.06, 14.932], [3.671, 5.749, 13.868], [3.72, 1.268, 17.482], [1.871, 6.325, 12.053], [4.459, 0.669, 11.616], [1.763, 7.954, 13.393], [4.583, 3.05, 12.571]]}, "run_times": ["melt and quench of 2 cells with the learned potential PET-MAD, 64 runs (160 atoms): 1,995 to 9,053 s each on 4 vCPUs (AMD EPYC, Intel Xeon).", "r²SCAN relaxation, 128 runs (160 atoms): 138 to 1,126 s each on 16 vCPUs (AMD EPYC, Intel Xeon).", "HSE06 single point, 4 runs (160 atoms): 583 to 738 s each on 16 vCPUs (Intel Xeon)."]}